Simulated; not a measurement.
{"material": "amorphous SiO₂/largely crystalline HfO₂ with an oxide layer of 75% Al and 25% Ti", "family": "dipole layers between amorphous silica and largely crystalline hafnia", "design": {"dopant": "Al", "codopant": "Ti", "share": 25}, "added_cations_1e14_per_cm2": {"Al": 5.44, "Ti": 1.81}, "method": "Learned potentials made this structure. NEP89 quenched the two films, and PET-MAD relaxed them, and then, with every mass set to 25 u, melted the middle of the stack at 5000 K, held it at 3200 K for 4.5 ps, cooled it to 1400 K in 9 ps and then to 100 K, and relaxed it. r²SCAN at 500 eV (PAW, Γ point, dipole correction) then relaxed it for up to 12 steps, towards 0.12 eV/Å. Atoms tagged 0 stayed where the potentials put them, and those tagged 2 moved as one body. The undoped stacks' and crystalline oxides' values were calculated beforehand in the DFT code, with the same PAW files. A threshold shift is the vacuum step of a blank, which is the same stack with a layer of HfO₂, less this stack's.", "check_against_measurements": "This method missed its check: for six elements, differences between mean shifts were 0.32 V off, where 0.25 was allowed and predicting no change gives 0.44. That supports a large change's direction, and not its size. The other quantities are unchecked. Measured with Al alone, in other stacks: +40 mV for each 10¹⁴/cm² (Suarez-Segovia et al., IEEE Electron Device Letters), and +0.12 V for 0.56 nm of its oxide (Zheng et al., IEEE Transactions on Electron Devices, 2022). Measured with Ti alone, in other stacks: about +0.25 V for 1 nm of its oxide (Maeng et al., Applied Physics Letters 96, 082905, 2010).", "limits": "There is no silicon channel, gate metal or fixed charge, and the layer was put at the interface by hand. The potentials have no explicit long-range electrostatics. PET-MAD's energies favour large dipoles more than r²SCAN's do, so it probably exaggerates differences between layers. The slab's free faces can set its gap. The melt's height is fixed by an assumed volume for each oxide, which the added thickness mostly repeats.", "note": "This is one small glass. Its step scatters from glass to glass by 0.6 to 1.2 V, depending on the layer, so only the mean of many is a prediction. A state's shares are as the DFT code divides it among the atoms, and another division would give other shares.", "zero_of_the_shifts": "The blank only adds HfO₂ to HfO₂, which should shift nothing, yet its vacuum step lies 0.26 ± 0.05 V from that of the stack with no layer, for an unknown cause. So the zero of these shifts is unsure by about that much, and those from the blank were mostly more negative than the measured ones.", "threshold_shift_of_all_cells_V": {"mean": 0.167, "standard_error": 0.069, "cells": 128, "mean_from_the_stack_with_no_layer": 0.431}, "r2SCAN": {"vacuum_step_hafnia_less_silica_eV": -1.581, "slab_gap_eV": 3.508, "highest_filled_state_shares": {"Si": 0.0, "O": 0.95, "Hf": 0.02, "Ti": 0.0, "Al": 0.03}, "lowest_empty_state_shares": {"Si": 0.0, "O": 0.21, "Hf": 0.02, "Ti": 0.76, "Al": 0.01}, "threshold_shift_V": -0.351, "largest_force_left_eV_per_angstrom": 0.097, "dopants": {"Al": {"effective_coordination_number": 4.24, "oxygen_bond_angstrom": 1.793, "share_of_its_oxygens_on_Si": 0.22, "share_of_its_oxygens_on_Hf": 0.5}, "Ti": {"effective_coordination_number": 3.79, "oxygen_bond_angstrom": 1.839, "share_of_its_oxygens_on_Si": 0.22, "share_of_its_oxygens_on_Hf": 0.44}}, "Si_O_Si_bridges": 46, "oxygens_on_one_Si": 4, "O_O_bonds": 0}, "structure_from_the_learned_potentials": {"cell_angstrom": [10.5, 10.5, 28.0], "elements": "Si O O O O Si Si O O O Si O Si O O Si Si O Si Si O O O O O O O Si O O Si O O O O O O O Si O Si Si O O Si O Si O O O O Si O O O O Si O O O Si O O Si O O Si O O Si Si Si O Hf Hf O O O O O O O O Hf O Hf O O O O O Hf O Hf O Hf O O O O O Hf Hf O O Hf Hf O O O O O Hf Hf O O O O Hf Hf O O O O Hf Hf O O O O Hf Hf O O Hf Hf O Hf Hf O O O Hf O O O O Ti Al O Al Al O Ti O O Al O O O O Al Al O O", "tags": "000001011011011100101010101100101100001101100101011011011110000110100100221222121111112221212121122121112212111222111122122112111222222112212211111111111111111111111", "positions_angstrom": [[2.89, 8.423, 5.588], [7.888, 6.806, 5.936], [8.286, 2.009, 6.914], [9.665, 8.575, 5.44], [4.387, 8.602, 5.012], [9.056, 2.058, 12.001], [6.776, 9.222, 8.469], [4.12, 3.434, 9.525], [0.95, 4.664, 13.038], [8.072, 8.752, 7.605], [10.265, 9.978, 12.408], [10.429, 5.232, 10.458], [1.938, 3.24, 6.655], [7.258, 0.024, 9.303], [8.509, 6.147, 12.685], [9.019, 5.687, 9.773], [1.843, 8.073, 8.129], [3.144, 2.26, 6.175], [8.321, 7.524, 11.832], [1.388, 6.0, 6.13], [6.026, 2.091, 10.339], [4.971, 0.527, 5.423], [1.759, 8.485, 12.262], [1.742, 9.541, 5.23], [7.857, 4.809, 10.553], [8.966, 5.626, 8.124], [8.759, 7.227, 10.282], [7.783, 4.74, 12.212], [0.643, 9.047, 7.588], [0.4, 2.81, 6.351], [0.418, 1.178, 9.925], [2.182, 4.626, 5.892], [4.169, 7.917, 11.356], [6.352, 4.526, 12.867], [7.006, 9.18, 5.178], [5.868, 2.868, 5.867], [1.496, 6.551, 7.661], [10.315, 5.756, 5.832], [2.581, 7.709, 11.127], [6.086, 8.204, 9.522], [8.16, 8.385, 6.011], [6.666, 0.674, 10.67], [7.844, 1.04, 11.682], [10.125, 0.452, 5.96], [8.85, 5.644, 6.501], [2.025, 1.461, 9.808], [0.329, 9.528, 6.05], [2.136, 8.269, 9.674], [4.987, 1.571, 7.926], [10.029, 2.289, 10.731], [2.243, 6.162, 11.232], [9.874, 1.693, 6.932], [0.239, 10.344, 10.881], [5.604, 10.127, 11.288], [2.157, 7.042, 5.152], [6.749, 7.879, 11.999], [5.617, 8.512, 11.05], [1.986, 3.676, 10.942], [9.171, 8.808, 12.327], [5.635, 9.435, 7.342], [4.702, 1.822, 6.334], [6.578, 3.609, 8.228], [3.113, 8.473, 7.205], [1.188, 4.963, 11.474], [9.847, 1.03, 13.021], [1.97, 3.516, 8.24], [2.569, 3.006, 9.633], [10.328, 1.296, 8.417], [8.047, 4.34, 6.037], [5.45, 2.72, 8.992], [7.188, 3.207, 6.759], [5.518, 9.542, 5.729], [3.611, 2.206, 21.16], [0.11, 0.736, 22.553], [1.57, 6.93, 16.92], [7.107, 2.205, 21.164], [5.356, 4.693, 22.93], [5.362, 7.134, 22.981], [5.412, 8.845, 19.312], [5.363, 9.942, 22.926], [2.2, 2.528, 15.047], [8.923, 0.79, 18.74], [9.05, 2.147, 15.446], [3.631, 10.163, 18.835], [1.971, 0.89, 18.685], [0.057, 4.824, 18.857], [0.108, 4.733, 20.973], [0.105, 7.457, 21.168], [0.116, 9.984, 20.969], [8.862, 3.561, 19.304], [1.863, 9.94, 22.924], [5.396, 7.491, 17.652], [3.608, 4.734, 20.974], [3.493, 5.0, 18.934], [0.109, 2.208, 21.167], [7.114, 4.995, 18.905], [1.917, 8.952, 19.323], [3.609, 7.454, 21.17], [8.857, 4.693, 22.928], [8.865, 8.844, 19.288], [7.113, 7.453, 21.161], [1.877, 2.369, 17.311], [8.865, 7.471, 17.775], [1.788, 3.589, 19.321], [1.863, 1.881, 22.976], [3.612, 0.735, 22.551], [5.374, 2.624, 17.465], [8.855, 7.137, 22.988], [7.151, 6.432, 17.378], [4.848, 2.192, 13.903], [8.52, 10.007, 15.259], [3.615, 9.979, 20.969], [7.109, 5.987, 22.557], [8.857, 3.323, 21.455], [5.398, 3.6, 19.269], [4.966, 7.251, 15.508], [10.237, 6.059, 17.106], [6.962, 1.109, 17.036], [7.108, 0.738, 22.555], [8.858, 8.573, 21.452], [5.411, 10.075, 15.158], [1.856, 4.689, 22.929], [8.863, 9.946, 22.92], [5.335, 6.093, 19.138], [8.802, 2.362, 17.452], [1.858, 8.57, 21.452], [0.148, 8.535, 17.331], [0.338, 0.723, 16.771], [3.669, 6.304, 17.316], [5.357, 1.886, 22.983], [5.358, 3.325, 21.455], [5.362, 8.571, 21.454], [1.853, 7.132, 22.982], [7.11, 9.983, 20.972], [0.104, 5.985, 22.558], [7.058, 10.321, 18.88], [7.075, 8.98, 17.29], [1.86, 3.323, 21.453], [3.606, 5.985, 22.56], [8.878, 6.115, 19.242], [8.857, 1.886, 22.982], [7.11, 4.731, 20.973], [0.259, 10.051, 18.684], [3.838, 1.282, 16.685], [5.227, 4.214, 15.798], [3.162, 10.06, 14.264], [3.704, 4.86, 13.924], [9.876, 0.625, 15.122], [1.91, 8.896, 13.92], [2.376, 7.941, 15.277], [6.927, 10.193, 15.927], [4.123, 8.843, 15.41], [2.06, 5.304, 15.756], [3.728, 1.233, 14.844], [0.116, 3.367, 17.377], [7.208, 3.601, 17.42], [5.213, 3.92, 14.011], [0.426, 9.761, 13.923], [1.714, 6.093, 18.819], [8.682, 3.448, 12.66], [5.294, 0.922, 18.903], [2.06, 4.252, 14.321], [4.025, 5.631, 15.602], [3.921, 9.013, 17.217], [3.507, 3.56, 17.552]]}, "structure_after_r2SCAN": {"cell_angstrom": [10.5, 10.5, 28.0], "elements": "Si O O O O Si Si O O O Si O Si O O Si Si O Si Si O O O O O O O Si O O Si O O O O O O O Si O Si Si O O Si O Si O O O O Si O O O O Si O O O Si O O Si O O Si O O Si Si Si O Hf Hf O O O O O O O O Hf O Hf O O O O O Hf O Hf O Hf O O O O O Hf Hf O O Hf Hf O O O O O Hf Hf O O O O Hf Hf O O O O Hf Hf O O O O Hf Hf O O Hf Hf O Hf Hf O O O Hf O O O O Ti Al O Al Al O Ti O O Al O O O O Al Al O O", "tags": "000001011011011100101010101100101100001101100101011011011110000110100100221222121111112221212121122121112212111222111122122112111222222112212211111111111111111111111", "positions_angstrom": [[2.89, 8.423, 5.588], [7.888, 6.806, 5.936], [8.286, 2.009, 6.914], [9.665, 8.575, 5.44], [4.387, 8.602, 5.012], [9.096, 2.155, 11.932], [6.776, 9.222, 8.469], [4.134, 3.486, 9.494], [1.043, 4.837, 13.006], [8.072, 8.752, 7.605], [10.318, 10.097, 12.391], [10.514, 5.292, 10.404], [1.938, 3.24, 6.655], [7.25, 0.043, 9.283], [8.71, 6.236, 12.656], [9.101, 5.774, 9.748], [1.843, 8.073, 8.129], [3.144, 2.26, 6.175], [8.453, 7.608, 11.818], [1.388, 6.0, 6.13], [5.978, 2.083, 10.343], [4.971, 0.527, 5.423], [1.883, 8.522, 12.228], [1.742, 9.541, 5.23], [7.936, 4.924, 10.532], [8.966, 5.626, 8.124], [8.893, 7.327, 10.265], [7.91, 4.872, 12.181], [0.643, 9.047, 7.588], [0.4, 2.81, 6.351], [0.453, 1.224, 9.9], [2.182, 4.626, 5.892], [4.263, 7.922, 11.362], [6.468, 4.774, 12.806], [7.006, 9.18, 5.178], [5.868, 2.868, 5.867], [1.496, 6.551, 7.661], [10.315, 5.756, 5.832], [2.68, 7.739, 11.09], [6.135, 8.196, 9.53], [8.16, 8.385, 6.011], [6.694, 0.7, 10.658], [7.898, 1.122, 11.619], [10.125, 0.452, 5.96], [8.85, 5.644, 6.501], [2.063, 1.489, 9.804], [0.329, 9.528, 6.05], [2.197, 8.311, 9.655], [4.987, 1.571, 7.926], [10.076, 2.369, 10.672], [2.35, 6.19, 11.127], [9.874, 1.693, 6.932], [0.271, 10.397, 10.854], [5.695, 10.122, 11.325], [2.157, 7.042, 5.152], [6.867, 7.89, 11.989], [5.71, 8.511, 11.064], [2.023, 3.701, 10.95], [9.243, 8.907, 12.37], [5.635, 9.435, 7.342], [4.702, 1.822, 6.334], [6.578, 3.609, 8.228], [3.113, 8.473, 7.205], [1.266, 5.038, 11.427], [9.907, 1.153, 12.95], [1.97, 3.516, 8.24], [2.593, 3.037, 9.63], [10.328, 1.296, 8.417], [8.047, 4.34, 6.037], [5.446, 2.727, 8.985], [7.188, 3.207, 6.759], [5.518, 9.542, 5.729], [3.839, 2.535, 21.003], [0.338, 1.064, 22.396], [1.784, 7.263, 16.828], [7.334, 2.534, 21.007], [5.583, 5.022, 22.772], [5.589, 7.463, 22.823], [5.63, 9.163, 19.163], [5.59, 10.271, 22.769], [2.386, 2.81, 14.965], [9.13, 1.112, 18.587], [9.272, 2.4, 15.31], [3.858, 10.496, 18.672], [2.185, 1.206, 18.584], [0.266, 5.143, 18.7], [0.335, 5.062, 20.816], [0.333, 7.786, 21.01], [0.343, 10.313, 20.811], [9.072, 3.885, 19.148], [2.091, 10.268, 22.767], [5.621, 7.804, 17.504], [3.836, 5.063, 20.817], [3.719, 5.314, 18.783], [0.336, 2.537, 21.009], [7.336, 5.316, 18.745], [2.15, 9.256, 19.154], [3.836, 7.783, 21.013], [9.084, 5.022, 22.771], [9.084, 9.163, 19.128], [7.341, 7.782, 21.004], [2.086, 2.677, 17.212], [9.08, 7.788, 17.62], [1.994, 3.902, 19.165], [2.09, 2.21, 22.819], [3.839, 1.064, 22.394], [5.588, 2.94, 17.313], [9.082, 7.466, 22.83], [7.373, 6.746, 17.229], [5.026, 2.462, 13.843], [8.756, 10.249, 15.208], [3.842, 10.308, 20.812], [7.337, 6.316, 22.4], [9.085, 3.652, 21.298], [5.628, 3.921, 19.112], [5.176, 7.551, 15.362], [10.454, 6.376, 16.975], [7.163, 1.422, 16.874], [7.335, 1.066, 22.398], [9.086, 8.902, 21.295], [5.611, 10.379, 15.019], [2.084, 5.018, 22.771], [9.09, 10.275, 22.763], [5.557, 6.412, 18.989], [9.003, 2.676, 17.306], [2.086, 8.899, 21.295], [0.366, 8.851, 17.185], [0.578, 1.012, 16.664], [3.88, 6.626, 17.191], [5.584, 2.215, 22.826], [5.585, 3.654, 21.298], [5.589, 8.9, 21.296], [2.08, 7.46, 22.825], [7.337, 10.312, 20.814], [0.332, 6.314, 22.401], [7.27, 10.637, 18.733], [7.267, 9.296, 17.149], [2.087, 3.652, 21.296], [3.833, 6.314, 22.403], [9.097, 6.442, 19.094], [9.084, 2.215, 22.825], [7.338, 5.06, 20.816], [0.485, 10.36, 18.544], [4.02, 1.548, 16.593], [5.391, 4.541, 15.694], [3.338, 10.332, 14.121], [3.837, 5.142, 13.822], [10.1, 0.878, 15.038], [2.112, 9.129, 13.804], [2.614, 8.22, 15.178], [7.129, 10.497, 15.783], [4.337, 9.145, 15.27], [2.246, 5.609, 15.673], [3.89, 1.503, 14.751], [0.315, 3.668, 17.232], [7.42, 3.92, 17.258], [5.331, 4.192, 13.937], [0.604, 9.948, 13.834], [1.93, 6.4, 18.697], [8.736, 3.535, 12.612], [5.523, 1.246, 18.768], [2.208, 4.527, 14.266], [4.189, 5.966, 15.468], [4.143, 9.325, 17.071], [3.722, 3.85, 17.434]]}, "run_times": ["melt and quench of 2 cells with the learned potential PET-MAD, 64 runs (165 atoms): 2,324 to 6,083 s each on 4 vCPUs (AMD EPYC, Intel Xeon).", "r²SCAN relaxation, 128 runs (165 atoms): 109 to 715 s each on 16 vCPUs (AMD EPYC, Intel Xeon).", "HSE06 single point, 4 runs (165 atoms): 461 to 932 s each on 16 vCPUs (AMD EPYC, Intel Xeon)."]}